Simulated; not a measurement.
{"formula": "In3PTe3", "space_group": "Pmn2_1", "property": "relaxed structure and formation energy", "method": {"name": "r²SCAN+rVV10", "program": "dft", "known_error": "On compounds with a large volume per atom in our tests, it missed measured formation enthalpies by 0.06 eV per atom and volumes by 1.7% on average. Its competing phases and elements may have used any of our builds. Put on one zero, their energies agreed within 0.13 meV per atom in nine of ten, but about one magnetic run in fifty ended in another state."}, "notes": ["A learned potential took the relaxation's first steps, and DFT finished it. No distortion of lower symmetry was looked for, except any that an order of spins or orbitals brings, so the crystal may be unstable against one.", "The values with spin–orbit coupling rest on a further run, with no atom moved. All the others leave it out.", "The hull is built from a list of measured and predicted phases of these elements, in the same method. Most of those were relaxed by a learned potential and then loosely by DFT, which in a few left the potential's cell as it was.", "A label such as In1 counts that element's sites, in the structure's order.", "The formation energy is relative to fcc In, black P (measured enthalpies usually start from red P or else from white P, which lies higher) and trigonal Te.", "Our list of phases has no other structure of this formula, so none was compared.", "Its two gaps alone don't show whether spin–orbit coupling has inverted the bands."], "caution": "Some of these results are doubtful; see the notes after them.", "structure": {"cell": {"a": 4.305, "b": 17.345, "c": 6.123}, "sites": [["In", "2a", 0, 0.0549, 0], ["In", "2a", 0, 0.57, 0.0327], ["In", "2a", 0, 0.8169, 0.0387], ["P", "2a", 0, 0.9414, 0.2652], ["Te", "2a", 0, 0.1941, 0.2392], ["Te", "2a", 0, 0.4234, 0.2325], ["Te", "2a", 0, 0.6925, 0.3129]], "relaxed_in": "r²SCAN+rVV10", "before_relaxation": {"source": "a calculated one, made by putting other elements into a structure from the Materials Project or the Crystallography Open Database and relaxing it with the learned potential PET-OMat", "space_group": "Pmn2_1", "cell": {"a": 4.36, "b": 17.615, "c": 6.258}, "sites": [["In", "2a", 0, 0.0544, 0], ["In", "2a", 0, 0.5705, 0.032], ["In", "2a", 0, 0.8183, 0.039], ["P", "2a", 0, 0.9416, 0.265], ["Te", "2a", 0, 0.193, 0.2414], ["Te", "2a", 0, 0.4245, 0.2342], ["Te", "2a", 0, 0.693, 0.3088]]}}, "values": {"formation_energy_eV_per_atom": -0.384, "energy_above_hull_meV_per_atom": 16, "cohesive_energy_eV_per_atom": 3.1, "band_gap_eV": 0.23, "gap_is_direct": true, "least_direct_gap_eV": 0.23, "density_g_per_cm3": 5.51, "volume_Å3_per_atom": 32.66, "magnetic_order": "none", "formation_energy_with_spin_orbit_eV_per_atom": -0.382, "band_gap_with_spin_orbit_eV": 0.21, "least_direct_gap_with_spin_orbit_eV": 0.21, "dimensions_of_bonding": 3, "is_polar": true, "nearest_neighbours_Å": {"In–P": 2.55, "In–Te": 2.73}, "neighbours": {"In1": "3 P (1 at 2.55 and 2 at 2.59 Å) and 1 Te at 2.82 Å [InP₃Te tetrahedron, angles 105 to 112°]", "In2": "4 Te (1 at 2.73, 1 at 2.82 and 2 at 2.83 Å) [InTe₄ tetrahedron, angles 99 to 115°]", "In3": "1 P at 2.57 Å and 3 Te (1 at 2.73 and 2 at 2.83 Å) [InPTe₃ tetrahedron, angles 99 to 114°]", "P": "4 In (1 at 2.55, 1 at 2.57 and 2 at 2.59 Å)", "Te1 and Te2": "3 In at 2.82 to 2.83 Å", "Te3": "2 In at 2.73 Å (103° apart)"}, "lowest_mixture_of_other_formulas": [{"formula": "In2Te3", "space_group": "Cc", "share_of_atoms": 0.714, "formation_energy_eV_per_atom": -0.42, "structure_is_from": "our own calculations"}, {"formula": "InP", "space_group": "F-43m", "share_of_atoms": 0.286, "formation_energy_eV_per_atom": -0.353, "structure_is_from": "the Materials Project"}], "energy_above_that_mixture_meV_per_atom": 16}, "notes_on_the_results": {"notes": ["With a gap as narrow as this crystal's, r²SCAN+rVV10 can put the wrong valley lowest, as it does in Ge.", "Through its 3 P and 1 Te, In1 shares corners with 11 In (In–P/Te–In 106 to 112°). Through its 4 Te, In2 shares corners with 7 In (In–Te–In 99 to 104°). Through its 1 P and 3 Te, In3 shares corners with 8 In (In–P/Te–In 99 to 109°).", "No moments survive from a start with parallel spins.", "The band gap is direct, at Γ.", "In r²SCAN+rVV10, a gap as narrow as this crystal's is often half the real one, or less."]}, "run_times": {"relaxation_and_ground_state": ["The learned potential PET-MAD, first guess at the structure, which DFT may not use (14 atoms): 14 s on 4 vCPUs (Intel Xeon).", "r²SCAN+rVV10 single point, 4 runs (14 atoms, 24 k-points): from 14 s (light settings) to 34 s (spin-polarised) on 4 vCPUs (AMD EPYC), summing to 89 s.", "r²SCAN+rVV10 single point (14 atoms, 100 k-points): 16 s on 16 vCPUs (AMD EPYC).", "r²SCAN+rVV10 relaxation (14 atoms, 48 k-points, 6 steps): 20 s on 16 vCPUs (AMD EPYC).", "r²SCAN+rVV10 single point with band energies, 2 runs (14 atoms, 48 k-points): 16 s (bands at 14 k-points) and 29 s (bands at 81 k-points) on 16 vCPUs (AMD EPYC).", "r²SCAN+rVV10+SOC single point with band energies, 2 runs (14 atoms, 24 k-points): 24 s (with a search for the band edges over many further k-points) and 28 s (bands at 12 k-points) on 16 vCPUs (AMD EPYC).", "Together these used 42 vCPU-minutes."]}}